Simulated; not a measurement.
{"molecule": "SiH3(CH2Ph)", "what": "The cross section and rate for the ionisation of (benzyl)silane by electrons, with its polarisability, in the gas", "formula": "C7H10Si", "ligands": {"CH2Ph": "benzyl"}, "about": "Each species is calculated as one molecule in vacuum, in its lowest form found. Molecules are chosen to fill series, and some have never been made.", "series": ["The ions of Si(CH2Ph)X3, in the gas", "The ions of SiH3X, in the gas"], "method": {"structure": "The lowest form found of the neutral, a singlet, from starts that the learned potential OrbMol-v2 proposed. It was relaxed in ωB97X-D3(BJ), in PySCF.", "cross_section": "The binary-encounter-Bethe (BEB) model of Kim and Rudd (Phys. Rev. A 50, 3954), a formula with no fitted constant, on the binding and kinetic energies of Hartree–Fock orbitals from PySCF 2.15.1. Those are in def2-TZVP. The level with the largest share (99%) of the orbital that ωB97X-D3(BJ)'s ion lacks is moved to ωB97M-V's vertical ionisation energy, as is any that lies above that, and the others keep Hartree–Fock's energies, which are often too deep. The rates depend strongly on those levels, so they're rougher than the peak. It's the total over all the ions that a collision gives, but leaves out excitation followed by autoionisation. Orbitals of like energies are listed together. Atoms beyond Ne have that basis uncontracted, and SBKJC core potentials, after Huo and Kim (Chem. Phys. Lett. 319, 576). Ionisation from those cores is left out.", "on_G₀W₀'s_levels": "The same sum, on ωB97X-D3(BJ)'s orbitals in that basis, with their binding energies from PySCF's G₀W₀ (density-fitted, by analytic continuation), and with no level moved. Each estimates a band of the photoelectron spectrum, without spin–orbit coupling, though beyond about 20 eV a real band often breaks up into satellites. Levels that DFT puts deeper than 40 eV only keep DFT's energies, and are marked so. A level's make-up is Löwdin's, in the free atoms' orbitals.", "dipole_and_polarisability": "ωB97M-V without its VV10 term, in PySCF, with all electrons in x2c-TZVPPall and diffuse functions. The polarisability is the electronic part alone, from the dipole in small static fields."}, "checks_against_measurements": ["On 13 measured peak cross sections of main-group molecules (etchants, CO2 and halides of Si, Ga, Ge and Sn), BEB on Hartree–Fock's levels is off by a mean of 1.54 Å² (20.6%), and it misses the limits that were set beforehand (20% in values, 50% in their differences, and 85% of those with the right sign). Its mean signed error is -9.8%, and its largest is 3.71 Å². Its differences between related molecules are 38% off, and 10 of the 11 that are clearly not zero have the right sign. On those 13, BEB on G₀W₀'s levels is off by 22.7%, and misses the limits too. On 7 more (alcohols, oxides of nitrogen and C2H2), which are too few to judge, the two are off by 12.5% and 20.6%, or 16.1% and 19.5% with a rough value for SiMe4.", "The rates, and the cross sections away from the peak, aren't checked.", "On 240 measured photoelectron bands up to 20 eV, of 50 small closed-shell molecules with no metal (matched in order), G₀W₀ is off by a mean of 0.24 eV (1.6%) and at most 1.0 eV, which passes the limit of 3% that was set beforehand. On 58 measured first bands of closed shells, many with heavy atoms, G₀W₀ is off by a mean of 0.15 eV (1.3%) and at most 0.5 eV, which passes the limit of 3% that was set beforehand. Radicals' aren't checked.", "On 16 measured polarisabilities (of hydrides, halides, three metallocenes and OsO4), ωB97M-V is off by a mean of 0.31 Å³ (3.6%), which passes the limit of 6% that was set beforehand, as do its trends. It had no case like this one, so this counts as unchecked."], "vertical_ionisation_energy_eV": {"ωB97M-V": 8.64, "PBE0-D3(BJ)": 8.53, "r²SCAN-D4": 8.46, "B2GP-PLYP-D3(BJ)": 8.69, "CCSD(T)": 8.79}, "Hartree–Fock_orbitals_[binding_eV,kinetic_eV,electrons]": [[8.7, 29.0, 2, "moved to the ionisation energy"], [9.2, 27.9, 2], [12.4, 27.0, 2], [12.8, 18.9, 4], [13.4, 33.5, 4], [14.3, 25.7, 2], [15.0, 29.8, 2], [15.7, 32.2, 4], [17.3, 34.5, 4], [18.7, 24.5, 2], [19.2, 15.1, 2], [21.7, 37.6, 2], [22.5, 38.1, 2], [25.4, 37.5, 2], [27.5, 42.1, 2], [28.5, 39.3, 2], [31.4, 38.9, 2], [305.7, 435.9, 14]], "BEB_cross_section_Å²": {"10 eV": 0.423, "12 eV": 1.18, "15 eV": 3.03, "20 eV": 7.13, "30 eV": 13.3, "50 eV": 18.2, "70 eV": 19.1, "100 eV": 18.4, "200 eV": 14.4, "500 eV": 8.34, "1000 eV": 5.03}, "its_peak": {"eV": 71, "Å²": 19.1}, "BEB_rate_coefficient_for_Maxwellian_electrons_m³_per_s": {"kT = 2 eV": {"value": 6.4e-16, "with_the_methods'_highest_and_lowest_ionisation_energies": [6.1e-16, 6.8e-16]}, "kT = 3 eV": {"value": 4.5e-15, "with_the_methods'_highest_and_lowest_ionisation_energies": [4.4e-15, 4.7e-15]}, "kT = 5 eV": {"value": 2.7e-14, "with_the_methods'_highest_and_lowest_ionisation_energies": [2.7e-14, 2.8e-14]}, "kT = 10 eV": {"value": 1.4e-13, "with_the_methods'_highest_and_lowest_ionisation_energies": [1.3e-13, 1.4e-13]}}, "on_G₀W₀'s_levels": {"G₀W₀_levels_[binding_eV,kinetic_eV,electrons,make-up]": [[8.8, 30.9, 2, "91% C 2p"], [9.2, 30.0, 2, "98% C 2p"], [11.6, 31.5, 2, "68% C 2p"], [12.1, 20.0, 2, "45% H 1s, 26% Si 3p"], [12.1, 25.5, 2, "50% H 1s, 31% C 2p"], [12.4, 29.8, 4, "52% C 2p, 33% H 1s"], [13.1, 26.5, 2, "80% C 2p"], [13.8, 31.0, 2, "62% C 2p, 30% H 1s"], [14.3, 32.5, 4, "74% C 2p, 22% H 1s"], [15.6, 34.7, 4, "64% C 2p, 22% H 1s"], [17.0, 26.3, 2, "55% C 2p, 29% H 1s"], [17.7, 14.8, 2, "36% H 1s, 34% Si 3s"], [19.2, 37.6, 2, "50% C 2p, 27% C 2s"], [19.7, 38.6, 2, "53% C 2p, 29% C 2s"], [22.0, 38.3, 2, "47% C 2s, 28% C 2p"], [23.5, 42.8, 2, "59% C 2s, 27% C 2p"], [24.2, 39.6, 2, "60% C 2s, 24% C 2p"], [26.5, 39.4, 2, "73% C 2s"], [279.7, 435.4, 14, "99% C 1s", "DFT's"]], "BEB_cross_section_Å²": {"10 eV": 0.366, "12 eV": 1.12, "15 eV": 3.62, "20 eV": 8.46, "30 eV": 15.4, "50 eV": 20.6, "70 eV": 21.4, "100 eV": 20.5, "200 eV": 15.9, "500 eV": 9.15, "1000 eV": 5.5}, "its_peak": {"eV": 69, "Å²": 21.4}, "BEB_rate_coefficient_for_Maxwellian_electrons_m³_per_s": {"kT = 2 eV": 6.8e-16, "kT = 3 eV": 5.1e-15, "kT = 5 eV": 3.1e-14, "kT = 10 eV": 1.6e-13}, "agreement": "Its first level, at 8.75 eV, is 1% above ωB97M-V's vertical ionisation energy. Its peak is 12% above that on Hartree–Fock's levels, and its rate at kT = 3 eV is 13% above theirs."}, "in_ωB97M-V": {"dipole_moment_D": 0.56, "mean_polarisability_Å³": 16.5}, "atoms_in_ωB97X-D3(BJ)_Å": "Si 0.000 0.000 0.000; H 0.243 -0.645 -1.317; H -0.870 -0.890 0.818; H -0.704 1.291 -0.218; C 2.442 2.604 0.162; C 3.221 3.440 -0.639; C 4.089 2.896 -1.587; C 4.169 1.510 -1.727; C 3.389 0.676 -0.925; C 2.517 1.210 0.034; C 1.639 0.309 0.869; H 1.763 3.040 0.902; H 3.150 4.525 -0.520; H 4.701 3.551 -2.215; H 4.846 1.072 -2.467; H 3.457 -0.410 -1.043; H 1.437 0.759 1.853; H 2.130 -0.661 1.049", "run_times": ["ωB97X-D3(BJ) relaxations of a neutral species, with its vibrations, and its single points in four functionals and with spin–orbit coupling, and its ions at that structure, its Hartree–Fock orbitals and its dipole in small fields, in PySCF (18 atoms): 516 s on 8 vCPUs (AMD EPYC).", "ωB97X-D3(BJ) single points of a neutral and its cation, with the neutral's Hartree–Fock orbitals and G0W0 levels, in PySCF (18 atoms): 145 s on 8 vCPUs (AMD EPYC)."]}